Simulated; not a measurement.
{"formula": "Sr3TiTaO7", "space_group": "Imm2", "property": "magnetic moments under pressure", "method": {"name": "r²SCAN+U (U = 1.4 eV on Ti), from cells of slightly less and more volume with the shape and atoms relaxed, at 0 K", "program": "dft", "known_error": "In our tests of r²SCAN on three strongly magnetic metals, the net moment's fall with pressure was within 12% of the measured one in two of them, but three times too small in YFe₂, and in 29 crystals whose d ln m/d ln V was 1 or more, another meta-GGA found no magnetic order in half, and typically differed by a factor of two in the rest."}, "notes": ["The values leave out spin–orbit coupling.", "The remaining notes are on the crystal's structure and ground state.", "r²SCAN+U can choose the wrong magnetic order, or give one to a crystal that really has none.", "A U can give moments to a compound with one d electron that really has none, as it does the metal SrVO₃, and VO₂, whose ions really pair.", "With a U, an order of the d orbitals can distort a crystal far more than it really does."], "caution": "Some of these results are doubtful; see the notes after them.", "structure": {"cell": {"a": 3.965, "b": 3.99, "c": 20.659}, "sites": [["Sr", "2a", 0, 0, 0], ["Sr", "2a", 0, 0, 0.1726], ["Sr", "2a", 0, 0, 0.3713], ["Ti", "2a", 0, 0, 0.5827], ["Ta", "2a", 0, 0, 0.7799], ["O", "2a", 0, 0, 0.4862], ["O", "2a", 0, 0, 0.686], ["O", "2a", 0, 0, 0.8777], ["O", "2b", 0, 0.5, 0.0886], ["O", "2b", 0, 0.5, 0.2819], ["O", "2b", 0, 0.5, 0.5861], ["O", "2b", 0, 0.5, 0.7821]], "relaxed_in": "r²SCAN+U (U = 1.4 eV on Ti)", "starting_structure": "a calculated one, made by putting other elements into a structure from the Materials Project or the Crystallography Open Database and relaxing it with the learned potential PET-OMat"}, "values": {"log_moment_slope_with_log_volume": -0.04, "hydrostatic_bulk_modulus_GPa": 139}, "ground_state": {"method": "r²SCAN+U", "program": "dft", "energy_above_hull_meV_per_atom": 18, "magnetic_order": "ferromagnetic", "kind_of_order_is_decided_in_this_method": false}, "notes_on_the_results": {"notes": ["With 2% less and more volume (steps of 0.02 in ln V), and the shape and atoms relaxed, in the same magnetic order, the pressure changes by +2.99 and −2.59 GPa, which is a bulk modulus of 139 GPa. Each 1% of volume changes a by 0.26%, b by 0.32% and c by 0.42%.", "The integral of the spin density's size, which is 0.07 μB per atom, changes by +0.08% when squeezed and by −0.08% when stretched, so d ln m/d ln V is −0.04. The net moment changes by −0.001 and +0.016 μB per formula unit.", "Its elastic constants didn't settle whether the structure is mechanically stable, and these results are for it with its symmetry kept.", "The remaining notes are on the crystal's structure and ground state.", "The crystal's structure is within 0.1 Å of space group I4mm.", "The crystal's relaxation began in space group I4mm with 12 atoms in the primitive cell, and didn't keep that symmetry.", "The magnetic order is undecided, since the lowest states are too close to rank with confidence.", "The ground state's Fermi level lies about 1.2 eV above a gap of about 2.3 eV, with 1 electron between them for every 12 atoms.", "The crystal comes out as a metal with its U, which suits insulators: a U favours moments, and an order of charges or orbitals that would open a gap can be missed."]}, "run_times": {"this_property": ["r²SCAN+U relaxation in a fixed cell, 8 runs (12 atoms, 560 k-points, spin-polarised): from 79 s (5 steps) to 5.2 min (7 steps) on 16 vCPUs (AMD EPYC), summing to 16 min."]}}